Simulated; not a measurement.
{"formula": "BaRhF6", "space_group": "R-3", "property": "orbital make-up of the electronic states", "method": {"name": "r²SCAN, with Löwdin's projections of the states", "program": "our DFT code", "known_error": "In our tests on 61 crystals, our DFT code and VASP agreed within 0.05 eV on a centre and 1 point on a share nine times in ten, but another choice of orbitals often changes a share by 10 to 60% of itself, and typically moves a centre by 0.1 eV, or by 0.3 for an early metal's d and 0.7 for a metal's p."}, "notes": ["Our DFT code projects the states on free atoms' orbitals, made orthogonal by Löwdin's method, and our own script averages over energy, so counts and shares are approximate.", "A shell's centre is the mean energy of the middle 80% of its filled states, over all its element's atoms, and its marks are the means around their 10% and 90% points. Its count includes its share of the bonds, so a formally empty shell has one too.", "What a shell has below the lowest energy that is counted, as in the 2s bands of N, O and F, is left out, so its count can be short.", "Energies are from the valence-band top, and states are counted down to −12 eV, or −17 for Ba 5p. A shell may have gaps between its marks, so its centre is a mean and needn't be a level. Weight in a distant band can pull a mark far out, and the centre too.", "The shares of the highest filled and the lowest empty state are means over any states that are degenerate with them. Those within 0.3 eV can differ, since a flatter band nearby can outweigh that state.", "The rest of the states lies in shells that aren't named, such as most elements' outer s, or in no orbital, as between the atoms. Most metals' empty p shells aren't projected on, so their neighbours' counts and shares take in part of that weight.", "The empty d shell of Ba is projected on for the shares, and not for the counts.", "The d shell of Ba is wide enough to take in part of the neighbours' states, so its weight in the filled states can be too high.", "These states are calculated without spin–orbit coupling, which would split Ba 5p.", "The remaining notes are on the crystal's structure and ground state.", "r²SCAN can choose the wrong magnetic order, or give one to a crystal that really has none."], "caution": "The crystal's structure or ground state is in some doubt; see the notes after the results.", "structure": {"cell": {"a": 5.386, "c": 15.183}, "sites": [["Ba", "3a", 0, 0, 0], ["Rh", "3b", 0, 0, 0.5], ["F", "18f", 0.015, 0.4304, 0.092]], "relaxed_in": "r²SCAN", "starting_structure": "a calculated one from the Alexandria database"}, "values": {"filled_shells": {"Ba 5p": {"electrons_per_atom": 6.0, "centre_eV": -10.69, "lower_mark_eV": -10.7, "upper_mark_eV": -9.8}, "Rh 4d": {"electrons_per_atom": 6.6, "centre_eV": -3.35, "lower_mark_eV": -6.3, "upper_mark_eV": -0.1}, "F 2p": {"electrons_per_atom": 5.6, "centre_eV": -3.67, "lower_mark_eV": -5.7, "upper_mark_eV": -2.1}}, "shares_within_0.3_eV_of_the_valence_band_top_percent": {"Rh 4d": 63, "F 2p": 35, "Ba 5d": 1, "the rest": 2}, "shares_within_0.3_eV_of_the_conduction_band_bottom_percent": {"Rh 4d": 67, "F 2p": 30, "Ba 5d": 1, "the rest": 1}, "shares_of_the_highest_filled_state_percent": {"Rh 4d": 61, "F 2p": 38, "the rest": 1}, "shares_of_the_lowest_empty_state_percent": {"Rh 4d": 72, "F 2p": 25, "Ba 5d": 3, "the rest": 1}, "other_spins_edge_below_the_valence_band_top_eV": 0.34, "other_spins_edge_above_the_conduction_band_bottom_eV": 2.37, "top_and_bottom_have_opposite_spins": false}, "ground_state": {"method": "r²SCAN", "program": "our DFT code", "energy_above_hull_meV_per_atom": 64, "magnetic_order": "ferromagnetic", "kind_of_order_is_decided_in_this_method": false}, "notes_on_the_results": {"notes": ["The highest energy at which Ba 5p holds most of the states is −10.60 eV, and the next band begins 4.05 eV above that.", "The remaining notes are on the crystal's structure and ground state.", "The crystal lies 64 meV per atom above another structure of this formula, one built by analogy with a form of BaIrF₆, in space group R-3 too but with its atoms arranged differently.", "Another structure of this formula, one from the Materials Project in space group R-3m, lies 59 meV per atom below the crystal.", "The magnetic order is undecided, since the lowest states are too close to rank with confidence.", "The gap depends on the order: in r²SCAN and on the same k-points, another state, with opposed spins and no net moment, has a gap that is 0.16 eV wider.", "Without a U, the gap in r²SCAN of a compound with moments on an open d shell can be several times too narrow.", "The ground state leaves out spin–orbit coupling, which is strong on Rh, and can change or remove the moments, and with them the order and any gap."]}, "run_times": {"this_property": ["Our DFT code, r²SCAN single point with density of states, 2 runs (8 atoms, 7×7×7 k-mesh, 13×13×13 k-mesh for the density of states, spin-polarised): 26 s each on 16 vCPUs (AMD EPYC).", "Of these, the runs added for the analysis of the shells (methods run: r²SCAN) used 6.9 vCPU-minutes.", "Of these, the runs added for the analysis of the band edges (methods run: r²SCAN) used 6.9 vCPU-minutes.", "A calculation may also rest on runs that weren't added for it."]}}